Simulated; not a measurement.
{"formula": "Ca3Ag7Al2", "space_group": "R-3m", "property": "electric field gradients and quadrupole couplings", "method": {"name": "r²SCAN", "program": "dft", "known_error": "In our tests on 74 crystals, 83 quadrupole couplings of various elements lay typically 10% from the measured ones, and within 25% four times in five, though small ones can be far off."}, "notes": ["The gradients are for atoms at rest. Vzz is the tensor's principal value of largest size. A coupling is the size of eQVzz/h, for the isotope's tabulated quadrupole moment Q (Stone, IAEA, INDC(NDS)-0833, 2021). A site's number counts its element's sites in the structure's order."], "structure": {"cell": {"a": 5.694, "c": 26.641}, "sites": [["Ca", "3a", 0, 0, 0], ["Ca", "6c", 0, 0, 0.1415], ["Ag", "3b", 0, 0, 0.5], ["Ag", "18h", 0.1657, 0.8343, 0.2536], ["Al", "6c", 0, 0, 0.333]], "relaxed_in": "r²SCAN", "starting_structure": "a calculated one from the Alexandria database"}, "values": {"sites": {"Ca1": {"Vzz_1e21_V_per_m2": 1.52, "asymmetry": 0.0, "isotope": "43Ca", "quadrupole_coupling_size_MHz": 1.5, "highest_NQR_line_MHz": 0.322}, "Ca2": {"Vzz_1e21_V_per_m2": 0.0}, "Ag1": {"Vzz_1e21_V_per_m2": -9.09, "asymmetry": 0.0}, "Ag2": {"Vzz_1e21_V_per_m2": -5.34, "asymmetry": 0.63}, "Al": {"Vzz_1e21_V_per_m2": -1.37, "asymmetry": 0.0, "Vzz_axis": "along c", "isotope": "27Al", "quadrupole_coupling_size_MHz": 4.85, "highest_NQR_line_MHz": 1.46}}}, "ground_state": {"method": "r²SCAN", "program": "dft", "energy_above_hull_meV_per_atom": 28, "magnetic_order": "none"}, "notes_on_the_results": {"notes": ["By Löwdin's projections, Al's p orbital along the axis of Vzz holds 0.96 electrons, and the two across it 0.86 each on average. These counts move charge from anions to cations, so they compare only between sites with like neighbours, and to about 0.03 electron. In our tests an imbalance of under 0.2 electron followed the gradient poorly.", "At Ca2, Vzz is under 0.005 in size, and is counted as zero.", "At Ca1, Ag1 and Ag2, a coarser mesh of k-points may change the gradient by up to a quarter, or by 0.04 × 10²¹ V/m² where it is small."]}, "run_times": {"this_property": ["r²SCAN single point with electric field gradients (12 atoms, 864 k-points): 9 s on 16 vCPUs (AMD EPYC).", "r²SCAN single point with electric field gradients (12 atoms, 392 k-points): 22 s on 4 vCPUs (AMD EPYC).", "r²SCAN single point (12 atoms, 392 k-points): 29 s on 4 vCPUs (AMD EPYC).", "Together these used 5.8 vCPU-minutes."]}}